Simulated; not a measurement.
{"material": "Pm-3m TmMg(110) on P-6m2 MoP(10-11)", "family": "joints between two conductors", "design": {"substrate": "MoP", "film": "TmMg", "fit": 1}, "method": "One abrupt interface between two stoichiometric slabs in vacuum, at 0 K, with the film strained to the substrate. Indices are on the axes of each space group's standard setting. Each crystal was relaxed beforehand in r²SCAN+rVV10 in VASP. The learned potential PET-MAD ranked its faces and endings, and with D3 chose the arrangement, and but for magnetic metals and some other magnets set the film's thinning and inner displacements and each slab's far face, which DFT holds as they are. r²SCAN+rVV10 in our DFT code (PAW, 480 eV, dipole correction) relaxed up to 6 Å on each side of the interface, and the same atoms of each slab alone, for up to three pairs of endings. The values are those of the pair with the highest work of separation less the cost of its two cuts, which is the potential's less what the bare slabs gain in DFT.", "check_against_measurements": {"summary": "The works were compared with published values for 30 pairs. The 6 pairs of solid elements, whose values rest on estimated surface energies, were 0.27 J/m² off (root mean square), but the 24 of a metal on a carbide, nitride or boride, mostly measured as liquid drops and then raised by 28% (the median by which the solid metals' calculated surface energies exceed their liquids' measured surface tensions), were 1.3 J/m² too high on average, and their differences hardly beat predicting none (1.15 against 1.26 J/m²). The work functions of 41 faces, nearly all of elements, were 0.31 eV off, and 0.11 eV too low on average. Works between other compounds, and the distance, are unchecked. About a fifth of the library was added after this comparison: most of its magnets, ordered alloys and semimetals, every crystal of over 24 atoms, and those with Pr, Nd or a noble gas.", "properties": {"work of separation": {"bar": "missed, with an error in a change of 1.18 J/m², against a bar of 0.45 and 1.44 for predicting no change", "least_change_taken_as_resolved": "1.45 J/m²"}, "contact potential": {"bar": "missed, with an error in a change of 0.41 eV, against a bar of 0.30 and 0.82 for predicting no change", "least_change_taken_as_resolved": "0.45 eV"}}}, "known_limit": "Where our DFT code holds a lanthanide's 4f shell in the core, it uses pslibrary's PAW files with an added f projector. That projector was set by agreement with VASP, so a repeat in VASP isn't wholly independent.", "warnings": ["The 4f electrons of Tm are held in the core, as for a trivalent atom, by pslibrary's PAW files with an added f projector that was set by agreement with VASP.", "Nothing tests how far the two crystals would react in time, or whether this interface could be grown. Other faces, endings or oxygen contents can give very different values."], "substrate": {"formula": "MoP", "space_group": "P-6m2", "lattice_lengths_A": [3.229, 3.229, 3.18], "face": "(10-11)", "cells_in_the_ending": 1, "outer_planes_before_relaxing": "Mo, P at 0.4 Å, Mo at 2.1 Å, P at 2.5 Å", "on_the_relaxed_bare_face": "each element's outermost atom lies at a depth of 0.0 Å for P and 0.0 Å for Mo", "bare_work_function_eV": 4.42}, "film": {"formula": "TmMg", "space_group": "Pm-3m", "lattice_lengths_A": [3.736, 3.736, 3.736], "face": "(110)", "cells_in_the_ending": 1, "outer_planes_before_relaxing": "TmMg, TmMg at 2.6 Å", "on_the_relaxed_bare_face": "each element's outermost atom lies at a depth of 0.0 Å for Mg and 0.3 Å for Tm", "note": "The lattice lengths are the unstrained crystal's, and the bare levels the strained film's.", "bare_work_function_eV": 3.87}, "fit": "5 cells of TmMg(110) on 7 of MoP(10-11), with [1-1-1] along [1-10-1], in 95.7 Å² and 134 atoms; the film is strained by −0.5% and −2.6% in the plane and +1.0% along its normal", "values": {"work_of_separation_J_per_m2": 3.48, "shortest_distance_across_A": 2.53, "contact_potential_eV": -0.54}, "standard_errors": {}, "definitions": {"work_of_separation_J_per_m2": "The energy to part the interface into two relaxed slabs, with the film still strained.", "shortest_distance_across_A": "The shortest distance between an atom of the substrate and one of the film.", "contact_potential_eV": "The film's work function less the substrate's, on the bare faces that join."}, "search": ["the learned potential PET-MAD, with D3's dispersion, relaxed 32 placings, and has a work of separation of 3.37 J/m² for this one", "MoP ends, before relaxing and in one cell of its face, in Mo, P at 0.4 Å, Mo at 2.1 Å, P at 2.5 Å", "TmMg ends, before relaxing and in one cell of its face, in TmMg, TmMg at 2.6 Å", "the potential has no spin, and was given Y in place of Tm"], "other_endings": [], "bonding": "shortest distance across 2.53 Å (Mg–P, the film's atom first); contacts within 1.17 times their covalent radii and 0.7 Å of both atoms' shortest: Mg–P 4.2 per nm² at 2.53–2.85 Å, Tm–P 7.3 per nm² at 2.64–3.02 Å, Mg–Mo 9.4 per nm² at 2.79–3.12 Å, Tm–Mo 10.4 per nm² at 2.88–3.38 Å", "structure": {"cell_A": [[4.844, 4.235, 0.0], [-8.073, 12.704, 0.0], [0.0, 0.0, 38.4]], "symbols": "P Mo P Mo P Mo P Mo P Mo P Mo P Mo P Mo P Mo P Mo P Mo P Mo P Mo P Mo P Mo P Mo P Mo P Mo P Mo P Mo P Mo P Mo P Mo P Mo P Mo P Mo P Mo P Mo P Mo P Mo P Mo P Mo P Mo P Mo P Mo P Mo P Mo P Mo P Mo P Mo P Mo P Mo Tm Mg Tm Mg Tm Mg Tm Mg Tm Mg Tm Mg Tm Mg Tm Mg Tm Mg Tm Mg Tm Mg Tm Mg Tm Mg Tm Mg Tm Mg Tm Mg Tm Mg Tm Mg Tm Mg Tm Mg Tm Mg Tm Mg Tm Mg Tm Mg Tm Mg", "substrate_atoms": 84, "positions_from_the_learned_potential_A": [[-1.62, 13.88, 7.17], [-6.46, 12.09, 7.68], [-3.23, 15.67, 9.31], [-1.62, 13.84, 9.67], [-3.23, 13.24, 11.4], [-3.23, 15.66, 11.76], [-6.46, 10.82, 13.51], [-3.23, 13.25, 13.83], [-3.23, 16.85, 15.55], [-6.46, 10.81, 15.93], [-3.26, 14.37, 17.91], [-4.89, 12.56, 17.89], [-0.0, 9.64, 7.17], [-4.85, 7.85, 7.68], [-1.62, 11.44, 9.31], [-0.0, 9.61, 9.67], [-1.62, 9.01, 11.4], [-1.62, 11.43, 11.76], [0.0, 10.82, 13.52], [-1.61, 9.02, 13.84], [-1.61, 12.63, 15.55], [0.02, 10.83, 15.95], [-1.61, 10.18, 17.85], [-3.17, 8.34, 17.86], [-3.23, 9.64, 7.17], [-3.23, 12.09, 7.68], [-4.85, 11.44, 9.31], [-3.23, 9.61, 9.67], [-4.85, 9.01, 11.4], [-4.84, 11.43, 11.76], [-3.23, 10.82, 13.51], [-4.84, 9.02, 13.83], [-4.85, 12.62, 15.56], [-3.22, 10.83, 15.93], [-4.8, 10.12, 17.79], [-1.63, 12.59, 17.87], [1.61, 5.41, 7.17], [1.61, 7.85, 7.68], [-0.0, 7.21, 9.31], [1.61, 5.37, 9.67], [-0.0, 4.77, 11.4], [-0.0, 7.19, 11.76], [1.61, 6.59, 13.51], [0.0, 4.78, 13.85], [-0.0, 8.41, 15.61], [1.61, 6.59, 15.94], [0.05, 5.89, 17.85], [-1.61, 4.1, 17.97], [-1.62, 5.41, 7.17], [-1.62, 7.85, 7.68], [-3.23, 7.21, 9.31], [-1.62, 5.37, 9.67], [1.61, 9.01, 11.4], [-3.23, 7.19, 11.76], [-1.61, 6.59, 13.53], [1.62, 9.01, 13.86], [-3.22, 8.39, 15.56], [-1.6, 6.59, 15.96], [-3.22, 5.91, 17.99], [-0.0, 8.35, 17.96], [-4.85, 13.88, 7.17], [3.23, 3.62, 7.68], [1.61, 2.97, 9.31], [-4.85, 13.84, 9.67], [-6.46, 13.24, 11.4], [1.61, 2.96, 11.76], [-4.85, 15.06, 13.51], [-6.46, 13.25, 13.83], [1.62, 4.16, 15.58], [-4.85, 15.04, 15.93], [1.61, 1.69, 17.79], [-3.22, 16.8, 17.87], [-0.0, 1.17, 7.17], [-0.0, 3.62, 7.68], [-1.62, 2.97, 9.31], [-0.0, 1.14, 9.67], [3.23, 4.77, 11.4], [-1.62, 2.96, 11.76], [-0.0, 2.36, 13.5], [3.23, 4.78, 13.83], [-1.62, 4.18, 15.62], [0.0, 2.34, 15.92], [3.27, 5.91, 17.72], [1.65, 4.08, 17.92], [-7.0, 13.43, 31.05], [-0.06, 3.69, 31.23], [1.71, 3.27, 28.5], [-0.7, 1.16, 28.4], [-7.0, 13.43, 25.73], [-0.06, 3.7, 25.73], [1.8, 3.31, 23.01], [-0.66, 1.21, 23.05], [-6.88, 13.55, 20.43], [0.01, 3.79, 20.34], [2.36, 5.81, 31.05], [1.23, 8.77, 31.23], [-1.84, 4.12, 28.5], [0.59, 6.24, 28.4], [2.37, 5.81, 25.73], [1.24, 8.78, 25.73], [-1.79, 4.13, 23.07], [0.6, 6.25, 22.94], [2.41, 5.94, 20.26], [1.28, 8.73, 20.42], [-1.19, 6.65, 31.05], [-2.32, 9.62, 31.23], [-0.55, 9.2, 28.5], [-2.96, 7.08, 28.4], [-1.19, 6.66, 25.73], [-2.32, 9.62, 25.73], [-0.58, 9.16, 23.05], [-3.02, 7.05, 22.94], [-1.31, 6.63, 20.14], [-2.31, 9.49, 20.3], [-4.74, 7.5, 31.05], [-5.87, 10.46, 31.23], [-4.1, 10.05, 28.5], [-1.67, 12.17, 28.4], [-4.74, 7.51, 25.73], [-5.87, 10.47, 25.73], [-4.17, 10.03, 22.97], [-1.67, 12.1, 23.07], [0.01, 11.6, 20.12], [-6.08, 10.6, 19.93], [-3.45, 12.58, 31.05], [-4.58, 15.55, 31.23], [-2.81, 15.13, 28.5], [-5.22, 13.01, 28.4], [-3.45, 12.59, 25.73], [-4.58, 15.55, 25.73], [-2.81, 15.13, 22.97], [-5.23, 13.02, 23.14], [-3.44, 12.57, 20.41], [-4.56, 15.63, 20.04]], "relaxed_positions_A": [[-1.62, 13.88, 7.17], [-6.46, 12.09, 7.68], [-3.23, 15.67, 9.31], [-1.62, 13.84, 9.67], [-3.23, 13.24, 11.4], [-3.23, 15.66, 11.76], [-6.46, 10.85, 13.51], [-3.23, 13.26, 13.84], [-3.23, 16.88, 15.55], [-6.47, 10.85, 15.94], [-3.25, 14.42, 17.92], [-4.9, 12.63, 17.92], [-0.0, 9.64, 7.17], [-4.85, 7.85, 7.68], [-1.62, 11.44, 9.31], [-0.0, 9.61, 9.67], [-1.62, 9.01, 11.4], [-1.62, 11.43, 11.76], [0.0, 10.85, 13.52], [-1.61, 9.03, 13.85], [-1.61, 12.67, 15.55], [0.01, 10.87, 15.96], [-1.63, 10.23, 17.89], [-3.2, 8.39, 17.9], [-3.23, 9.64, 7.17], [-3.23, 12.09, 7.68], [-4.85, 11.44, 9.31], [-3.23, 9.61, 9.67], [-4.85, 9.01, 11.4], [-4.84, 11.43, 11.76], [-3.23, 10.85, 13.51], [-4.84, 9.03, 13.83], [-4.85, 12.66, 15.56], [-3.22, 10.86, 15.95], [-4.81, 10.21, 17.79], [-1.62, 12.65, 17.9], [1.61, 5.41, 7.17], [1.61, 7.85, 7.68], [-0.0, 7.21, 9.31], [1.61, 5.37, 9.67], [-0.0, 4.77, 11.4], [-0.0, 7.19, 11.76], [1.61, 6.61, 13.52], [-0.0, 4.79, 13.85], [-0.01, 8.44, 15.61], [1.6, 6.62, 15.97], [0.06, 5.95, 17.88], [-1.63, 4.17, 17.98], [-1.62, 5.41, 7.17], [-1.62, 7.85, 7.68], [-3.23, 7.21, 9.31], [-1.62, 5.37, 9.67], [1.61, 9.01, 11.4], [-3.23, 7.19, 11.76], [-1.61, 6.61, 13.53], [1.61, 9.03, 13.86], [-3.22, 8.42, 15.56], [-1.61, 6.63, 15.98], [-3.23, 5.96, 18.0], [-0.03, 8.4, 17.98], [-4.85, 13.88, 7.17], [3.23, 3.62, 7.68], [1.61, 2.97, 9.31], [-4.85, 13.84, 9.67], [-6.46, 13.24, 11.4], [1.61, 2.96, 11.76], [-4.85, 15.08, 13.51], [-6.46, 13.27, 13.83], [1.62, 4.18, 15.57], [-4.86, 15.08, 15.95], [1.58, 1.75, 17.84], [-3.23, 16.85, 17.9], [-0.0, 1.17, 7.17], [-0.0, 3.62, 7.68], [-1.62, 2.97, 9.31], [-0.0, 1.14, 9.67], [3.23, 4.77, 11.4], [-1.62, 2.96, 11.76], [-0.01, 2.38, 13.51], [3.22, 4.8, 13.84], [-1.62, 4.21, 15.61], [-0.01, 2.38, 15.94], [3.27, 5.98, 17.77], [1.65, 4.15, 17.94], [-6.98, 13.45, 30.94], [-0.04, 3.71, 31.11], [1.73, 3.3, 28.38], [-0.68, 1.18, 28.28], [-6.98, 13.46, 25.61], [-0.04, 3.72, 25.61], [1.79, 3.32, 22.95], [-0.66, 1.22, 22.98], [-6.88, 13.52, 20.4], [0.01, 3.78, 20.32], [2.38, 5.83, 30.94], [1.25, 8.8, 31.11], [-1.82, 4.14, 28.38], [0.61, 6.26, 28.28], [2.38, 5.84, 25.61], [1.25, 8.8, 25.61], [-1.77, 4.16, 22.98], [0.6, 6.28, 22.88], [2.41, 5.92, 20.27], [1.29, 8.71, 20.41], [-1.17, 6.68, 30.94], [-2.3, 9.64, 31.11], [-0.53, 9.22, 28.38], [-2.94, 7.11, 28.28], [-1.17, 6.68, 25.61], [-2.3, 9.65, 25.61], [-0.53, 9.2, 22.98], [-2.99, 7.1, 22.87], [-1.31, 6.66, 20.1], [-2.4, 9.51, 20.35], [-4.72, 7.52, 30.94], [-5.86, 10.49, 31.11], [-4.08, 10.07, 28.38], [-1.65, 12.19, 28.28], [-4.72, 7.53, 25.61], [-5.85, 10.5, 25.61], [-4.12, 10.06, 22.98], [-1.65, 12.14, 22.99], [-0.01, 11.53, 20.06], [-5.97, 10.57, 20.01], [-3.43, 12.61, 30.94], [-4.56, 15.57, 31.11], [-2.79, 15.15, 28.38], [-5.2, 13.04, 28.28], [-3.43, 12.61, 25.61], [-4.56, 15.58, 25.61], [-2.79, 15.16, 22.94], [-5.2, 13.04, 23.04], [-3.39, 12.64, 20.36], [-4.61, 15.61, 20.03]], "largest_force_eV_per_A": 0.035}, "run_times": ["structure search with the learned potential PET-MAD and D3 (134 atoms): 165 s on 16 vCPUs (AMD EPYC).", "r²SCAN+rVV10 relaxation of a slab in our DFT code, 3 runs (50 to 134 atoms): 176 to 661 s each on 16 vCPUs (AMD EPYC, Intel Xeon).", "r²SCAN+rVV10 single point of a slab in our DFT code, 3 runs (50 to 134 atoms): 78 to 304 s each on 16 vCPUs (AMD EPYC, Intel Xeon)."]}